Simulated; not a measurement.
{"formula": "KCl", "space_group": "Fm-3m", "property": "the electronic and static permittivities, Born charges and optical vibrations at Γ", "method": {"name": "the dielectric response, starting from the crystal as relaxed in LDA", "program": "our DFT code", "run_in": "LDA", "as_run": ["Our DFT code calculated the response to a field and the vibrations at Γ by perturbation theory in LDA, for the relaxed crystal."], "by_quantity": ["birefringence: LDA, of the electrons alone, at long wavelengths; in size", "refractive index: LDA, of the electrons alone, at long wavelengths"], "in_general": "Perturbation theory gives the electronic permittivity and, except in most magnets, the Born charges. Where it can't take the ground state's functional, another stands in. Harmonic vibrations give the ions' part. Against measurements, r²SCAN's electronic permittivity was typically 5% off (HSE06's 2%), at worst 31% high or 66% low, and the top frequency 3%. Across 120 crystals, r²SCAN's static permittivity was typically 4% off below 20, and 21% above. Our DFT code gives the electrons' response and force constants. A repeat uses VASP. Our own scripts take slopes where runs give only forces or Berry phases, impose symmetry and sum rules, find the modes, and apply Gonze and Lee's formulas."}, "notes": ["Our DFT code calculated the response to a field and the vibrations at Γ by perturbation theory in LDA, for the relaxed crystal."], "values": {"electronic_permittivity": 2.51, "static_permittivity": 4.7, "refractive_index": 1.584, "birefringence": 0, "lowest_optical_vibration_at_Γ_in_cm⁻¹": 161, "highest_vibration_at_Γ_without_the_longitudinal_shift_in_cm⁻¹": 161, "highest_vibration_at_Γ_with_the_longitudinal_shift_in_cm⁻¹": 222}, "structure": {"cell": {"a": 6.076}, "sites": [["K", "4a", 0, 0, 0], ["Cl", "4b", 0.5, 0.5, 0.5]], "relaxed_in": "LDA", "starting_structure": "a measured one from the Crystallography Open Database"}, "notes_on_the_results": {"notes": ["Electronic permittivity ε∞, with the ions held: 2.51. Well below the gap and above the vibrations, the mean gives a refractive index of 1.584.", "Born charges in e, as means over directions: K +1.11, Cl −1.11.", "Static permittivity, with the ions free and the cell held: 4.74. The ions' part comes from the vibration at 161 cm⁻¹, whose kinetic energy is 52% Cl and 48% K.", "Optical vibrations at Γ, without the longitudinal shift, in cm⁻¹: 161* (×3). Those marked * are infrared-active. With the field that a long polar wave brings, the highest frequency in any direction is 222 cm⁻¹."]}, "run_times": {"this_calculation": ["Our DFT code, LDA DFPT Γ-point phonons, permittivity and Born charges with their ground state (2 atoms, 6×6×6 k-mesh): 4 s on 4 vCPUs (Intel Xeon)."]}}